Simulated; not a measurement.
{"property": "hyperfine couplings of a paramagnetic defect, as ESR and ENDOR would see them", "host": "α-quartz SiO₂", "formula": "SiO2", "defect": "N on a site of O next to Sn on a site of Si", "symbol": "N_O–Sn_Si", "charge": 0, "spin_S": "1/2", "method": "Every coupling is calculated by DFT, and not measured, in the plane-wave PAW program VASP 6.6.1 (a patched build), with the tensors as in Szász, Hornos, Marsman and Gali (Phys. Rev. B 88, 075202). Each is under its method's name: the screened hybrid HSE06; DD-PBE0, an unscreened hybrid with a share of 1/ε∞ = 0.417 of exact exchange (with ε∞ from r²SCAN in our DFT code); the meta-GGA r²SCAN; or the GGA PBEsol. With less exact exchange a trapped carrier tends to spread further. The cell has 144 sites, on r²SCAN's lattice from our DFT code, with the Γ point alone, a cutoff of 400 eV and the PAW files N, O, Si_GW and Sn_d_GW. The starting structure and the spin came from an earlier search over sites, shapes and spins, in r²SCAN and HSE06 in our DFT code. HSE06 relaxed it at that spin, aiming at forces under 0.05 eV/Å. Each method was then made self-consistent at that one structure and spin, from HSE06's orbitals. The contact term includes VASP's perturbative term for the core's polarisation at N and O, which VASP finds with a GGA's potential in every method. It leaves out the frozen core's polarisation at Si and Sn. The calculation is scalar-relativistic, with no spin–orbit coupling, and so has no g shift and no orbital term. It has no vibrations either. Nuclear spins, moments and abundances are from EasySpin's table, after Stone (IAEA INDC(NDS)-0658 and 0650).", "lab_check": "For nuclei other than transition-metal guests' own, the method passed its check against 73 measured couplings of 45 centres: HSE06's median error in a coupling's size was 7%, with 65 within 30%. DD-PBE0's was 7%, r²SCAN's 10% and PBEsol's 19%. HSE06's median error in 16 measured quadrupole couplings' sizes was 8%, and 58 of 71 centres had the point group of their source's model. Signs weren't checked, and many of the measured values were read from abstracts or from others' tables. Another 8 measured centres have no finished calculation.", "known_error": "In tests in HSE06 on a few centres, the largest coupling of the atom with the most spin changed by up to 7% in a cell twice as large (5 centres, in SiC, AlN, Si₃N₄ and HfO₂), by up to 3% with a higher cutoff and finer grids (9 centres), and by under 1% when relaxed further (10). In the first two of those tests, weaker couplings changed by up to 11% and 6%. All of those were at the Γ point. For five more centres in smaller cells of InGaZnO₄, In₂O₃ and ZnO, three of them at a mean-value point, the higher cutoff and finer grids changed none by over 4%. In narrower gaps the spin reaches further, and the errors are larger: for Se⁺ in Si, in PBEsol, 512 sites on a mesh changed the nearest Si's coupling by about 20%, and a weaker one by over a factor of two. Each PAW file was tested on a few small radicals or free ions, against all-electron X2C in PySCF in the same functional, with the coupling's operator by our own code. Each isotope below has VASP's error in a for the worst test with s-like spin, and for the worst with pure p or d spin, whose a comes from polarisation alone, where there was such a test. Those errors are percentages of the all-electron HSE06 value, and a positive one lies on the side away from zero. With p or d spin, much of r²SCAN's and PBEsol's difference from HSE06 in a is this error in the core's treatment, so b and the atoms' spins compare the functionals more fairly. The field gradients weren't tested in that way. Quadrupole couplings of B, Zn, Ga, Ge and In may be somewhat off. Searching 61 defects again, with three times the random moves, found a lower state at 7 of their 183 stable charges (4%).", "definitions": "Couplings are for H = S·A·I, with the state's whole spin S, and include the sign of the isotope's magnetic moment. The isotropic part a is the contact term. The axial part b is half of the dipolar principal value of largest size, so an axial tensor has a + 2b along its axis and a − b across it. At g = 2, 28.0 MHz splits a line by 1 mT. Vzz is the electric field gradient's principal value of largest size, and η is |Vxx − Vyy|/|Vzz|. In the methods other than HSE06, b and Vzz are from the principal values whose axes lie nearest to HSE06's. An atom's spin is the net spin, in electrons, of all the space that is nearer to it than to any other atom, so a vacancy's is shared among its neighbours. The parts by angular momentum are those within its PAW sphere, which misses much of a diffuse orbital and can take in some of a neighbour's. Places are in Å from the defect's middle. They and the axes are in the Cartesian frame of the primitive cell below. A small v is a vacancy.", "structure_in_HSE06": {"in_words": "One Sn lies on a 4-fold site of Si, with 3 O at 1.91 to 1.92 Å and 1 N at 1.99 Å. One N lies 0.40 Å from a 2-fold site of O, with 1 Si at 1.71 Å and 1 Sn at 1.99 Å. Those two atoms are 1.99 Å apart.", "atoms_as_element_x_y_z_spin": ["Sn -0.63 0.24 -0.73 0.00", "N 0.63 -0.24 0.73 0.92", "Si 1.04 -1.85 1.13 0.01", "O -1.81 -1.09 -1.44 0.00", "O -1.77 1.63 -0.10 0.00", "O 0.47 0.83 -2.19 0.01"]}, "spin_on_all_atoms_by_element": {"HSE06": {"N": 0.92, "O": 0.08, "Si": 0.01, "Sn": 0.0}, "DD-PBE0": {"N": 0.93, "O": 0.06, "Si": 0.01, "Sn": 0.0}, "r²SCAN": {"N": 0.9, "O": 0.09, "Si": 0.0, "Sn": 0.0}, "PBEsol": {"N": 0.86, "O": 0.13, "Si": 0.01, "Sn": 0.0}}, "isotopes": {"¹¹⁹Sn": {"I": "1/2", "γ/2π_MHz/T": -15.966, "natural_abundance_percent": 8.59, "tests_on_radicals": {"with s-like spin": {"all_electron_a_in_HSE06_MHz": -4108, "VASP's_error_percent": {"HSE06": -2, "r²SCAN": -3, "PBEsol": 4}}, "with pure p spin": {"all_electron_a_in_HSE06_MHz": -1134, "VASP's_error_percent": {"HSE06": -9, "r²SCAN": -22, "PBEsol": 8}}, "VASP's_error_in_b_in_HSE06_percent": 0}}, "¹⁴N": {"I": "1", "γ/2π_MHz/T": 3.078, "Q_barn": 0.02044, "natural_abundance_percent": 99.632, "tests_on_radicals": {"with s-like spin": {"all_electron_a_in_HSE06_MHz": 127, "VASP's_error_percent": {"HSE06": 2, "r²SCAN": 13, "PBEsol": 5}}, "with pure p spin": {"all_electron_a_in_HSE06_MHz": 26.2, "VASP's_error_percent": {"HSE06": 6, "r²SCAN": 67, "PBEsol": 22}}, "VASP's_error_in_b_in_HSE06_percent": 3}}, "²⁹Si": {"I": "1/2", "γ/2π_MHz/T": -8.465, "natural_abundance_percent": 4.6832, "tests_on_radicals": {"with s-like spin": {"all_electron_a_in_HSE06_MHz": -416, "VASP's_error_percent": {"HSE06": 1, "r²SCAN": -5, "PBEsol": 2}}, "with pure p spin": {"all_electron_a_in_HSE06_MHz": -145, "VASP's_error_percent": {"HSE06": 3, "r²SCAN": -15, "PBEsol": 8}}, "VASP's_error_in_b_in_HSE06_percent": -1}}, "¹⁷O": {"I": "5/2", "γ/2π_MHz/T": -5.774, "Q_barn": -0.0256, "natural_abundance_percent": 0.038, "tests_on_radicals": {"with s-like spin": {"all_electron_a_in_HSE06_MHz": -275, "VASP's_error_percent": {"HSE06": 3, "r²SCAN": 15, "PBEsol": 6}}, "with pure p spin": {"all_electron_a_in_HSE06_MHz": -58.8, "VASP's_error_percent": {"HSE06": 5, "r²SCAN": 69, "PBEsol": 19}}, "VASP's_error_in_b_in_HSE06_percent": 2}}}, "about_the_shells": "No symmetry was imposed on the runs. The approximate point group has those of the crystal's operations that keep the nearby atoms within 0.07 Å (0.2 Å in a flexible network, if its bonds match), and the main spins and their couplings within 15%, in HSE06 or on a mesh if one was run. Spins and tensors are averaged over it, since the supercell and its k-point often have less symmetry than the defect. Where they split like nuclei by more than that, the group found is too low. A shell is the nuclei of one element that lie about as far from the defect's middle and whose principal values match within about 5% of the largest, by symmetry or by chance. Its values are their mean, and its place, neighbours and axis are those of one of them. Only the defect's own atoms, those with the most spin and the most strongly coupled are given, and none that lies nearly as close to the defect's image in the next cell. The values are for one frozen structure, whose spin can be gathered on fewer atoms than ESR finds. A real centre that hops or tunnels between like distortions shows their average, and one on another of the host's sites may differ.", "approximate_point_group": "C1", "shells": [{"nucleus": "¹¹⁹Sn", "count": 1, "role": "the defect's own", "place_Å": "-0.63 0.24 -0.73", "from_the_nearest_atom_with_the_most_spin_Å": 1.99, "neighbours": "3 O at 1.91 to 1.92 Å and 1 N at 1.99 Å", "spin_on_each_atom": {"HSE06": 0.0, "DD-PBE0": -0.001, "r²SCAN": -0.002, "PBEsol": 0.0}, "spin_in_its_sphere_in_HSE06": {"s": -0.01, "p": -0.01, "d": 0.014, "f": 0.007}, "isotropic_a_MHz": {"HSE06": 507, "DD-PBE0": 538, "r²SCAN": 557, "PBEsol": 512}, "axial_b_MHz": {"HSE06": -13.6, "DD-PBE0": -14.7, "r²SCAN": -13.7, "PBEsol": -12.3}, "principal_values_in_HSE06_MHz": [532, 509, 480]}, {"nucleus": "¹⁴N", "count": 1, "role": "the defect's own and the one with the most spin in HSE06", "place_Å": "0.63 -0.24 0.73", "neighbours": "1 Si at 1.71 Å and 1 Sn at 1.99 Å", "spin_on_each_atom": {"HSE06": 0.915, "DD-PBE0": 0.933, "r²SCAN": 0.903, "PBEsol": 0.861}, "spin_in_its_sphere_in_HSE06": {"s": 0.019, "p": 0.564}, "isotropic_a_MHz": {"HSE06": 22.2, "DD-PBE0": 26.2, "r²SCAN": 48.8, "PBEsol": 16.2}, "core's_part_of_a_in_HSE06_MHz": -40.8, "axial_b_MHz": {"HSE06": 40.6, "DD-PBE0": 40.9, "r²SCAN": 40.7, "PBEsol": 37.9}, "principal_values_in_HSE06_MHz": [103, -19.2, -17.5], "axis_of_b_in_HSE06": "0.77 0.09 -0.64", "quadrupole_coupling_eQVzz/h_MHz": {"HSE06": 4.95, "DD-PBE0": 5.01, "r²SCAN": 4.9, "PBEsol": 4.57}, "η_in_HSE06": 0.74}, {"nucleus": "²⁹Si", "count": 1, "place_Å": "1.04 -1.85 1.13", "from_the_nearest_atom_with_the_most_spin_Å": 1.71, "neighbours": "3 O at 1.60 to 1.62 Å and 1 N at 1.71 Å", "spin_on_each_atom": {"HSE06": 0.008, "DD-PBE0": 0.008, "r²SCAN": 0.004, "PBEsol": 0.007}, "spin_in_its_sphere_in_HSE06": {"s": -0.004, "p": -0.007, "d": 0.007}, "isotropic_a_MHz": {"HSE06": 37.8, "DD-PBE0": 40.9, "r²SCAN": 40.0, "PBEsol": 35.3}, "axial_b_MHz": {"HSE06": 0.74, "DD-PBE0": 0.68, "r²SCAN": 0.58, "PBEsol": 0.83}, "principal_values_in_HSE06_MHz": [39.3, 37.3, 36.9], "axis_of_b_in_HSE06": "0.58 0.17 0.80"}, {"nucleus": "¹⁷O", "count": 1, "place_Å": "-0.02 -2.31 2.25", "from_the_nearest_atom_with_the_most_spin_Å": 2.65, "neighbours": "2 Si at 1.61 to 1.62 Å", "spin_on_each_atom": {"HSE06": 0.039, "DD-PBE0": 0.033, "r²SCAN": 0.046, "PBEsol": 0.059}, "spin_in_its_sphere_in_HSE06": {"s": 0.001, "p": 0.034}, "isotropic_a_MHz": {"HSE06": -4.05, "DD-PBE0": -5.64, "r²SCAN": -5.72, "PBEsol": -1.2}, "core's_part_of_a_in_HSE06_MHz": 5.94, "axial_b_MHz": {"HSE06": -7.45, "DD-PBE0": -6.43, "r²SCAN": -8.74, "PBEsol": -10.3}, "principal_values_in_HSE06_MHz": [-19.0, 3.44, 3.36], "axis_of_b_in_HSE06": "-0.04 0.91 -0.42", "quadrupole_coupling_eQVzz/h_MHz": {"HSE06": -5.22, "DD-PBE0": -5.36, "r²SCAN": -4.92, "PBEsol": -4.79}, "η_in_HSE06": 0.36}, {"nucleus": "¹⁷O", "count": 1, "place_Å": "0.47 0.83 -2.19", "from_the_nearest_atom_with_the_most_spin_Å": 3.12, "neighbours": "1 Si at 1.60 Å and 1 Sn at 1.92 Å", "spin_on_each_atom": {"HSE06": 0.01, "DD-PBE0": 0.008, "r²SCAN": 0.012, "PBEsol": 0.016}, "spin_in_its_sphere_in_HSE06": {"s": 0.001, "p": 0.008}, "isotropic_a_MHz": {"HSE06": -4.04, "DD-PBE0": -4.13, "r²SCAN": -4.58, "PBEsol": -3.32}, "core's_part_of_a_in_HSE06_MHz": 1.27, "axial_b_MHz": {"HSE06": -1.89, "DD-PBE0": -1.6, "r²SCAN": -2.31, "PBEsol": -2.83}, "principal_values_in_HSE06_MHz": [-7.82, -2.17, -2.12], "axis_of_b_in_HSE06": "0.10 -0.31 0.95", "quadrupole_coupling_eQVzz/h_MHz": {"HSE06": -5.73, "DD-PBE0": -5.77, "r²SCAN": -5.43, "PBEsol": -5.54}, "η_in_HSE06": 0.49}, {"nucleus": "¹⁷O", "count": 1, "place_Å": "2.54 -1.79 1.68", "from_the_nearest_atom_with_the_most_spin_Å": 2.64, "neighbours": "2 Si at 1.60 Å", "spin_on_each_atom": {"HSE06": 0.007, "DD-PBE0": 0.005, "r²SCAN": 0.008, "PBEsol": 0.011}, "spin_in_its_sphere_in_HSE06": {"p": 0.005}, "isotropic_a_MHz": {"HSE06": -3.69, "DD-PBE0": -3.37, "r²SCAN": -4.08, "PBEsol": -3.94}, "core's_part_of_a_in_HSE06_MHz": 0.84, "axial_b_MHz": {"HSE06": -1.47, "DD-PBE0": -1.27, "r²SCAN": -1.75, "PBEsol": -2.09}, "principal_values_in_HSE06_MHz": [-6.62, -2.47, -1.96], "axis_of_b_in_HSE06": "-0.13 0.70 -0.70", "quadrupole_coupling_eQVzz/h_MHz": {"HSE06": -5.15, "DD-PBE0": -5.26, "r²SCAN": -4.89, "PBEsol": -4.84}, "η_in_HSE06": 0.33}, {"nucleus": "¹⁷O", "count": 1, "place_Å": "0.38 0.92 3.51", "from_the_nearest_atom_with_the_most_spin_Å": 3.01, "neighbours": "2 Si at 1.61 Å", "spin_on_each_atom": {"HSE06": 0.005, "DD-PBE0": 0.004, "r²SCAN": 0.006, "PBEsol": 0.009}, "spin_in_its_sphere_in_HSE06": {"p": 0.004}, "isotropic_a_MHz": {"HSE06": -2.16, "DD-PBE0": -2.04, "r²SCAN": -2.76, "PBEsol": -2.59}, "core's_part_of_a_in_HSE06_MHz": 0.57, "axial_b_MHz": {"HSE06": -1.04, "DD-PBE0": -0.9, "r²SCAN": -1.27, "PBEsol": -1.56}, "principal_values_in_HSE06_MHz": [-4.23, -1.14, -1.12], "axis_of_b_in_HSE06": "0.10 0.50 0.86", "quadrupole_coupling_eQVzz/h_MHz": {"HSE06": -5.58, "DD-PBE0": -5.68, "r²SCAN": -5.33, "PBEsol": -5.27}, "η_in_HSE06": 0.14}, {"nucleus": "¹⁷O", "count": 1, "place_Å": "1.01 -2.87 -0.13", "from_the_nearest_atom_with_the_most_spin_Å": 2.79, "neighbours": "2 Si at 1.62 Å", "spin_on_each_atom": {"HSE06": 0.006, "DD-PBE0": 0.005, "r²SCAN": 0.008, "PBEsol": 0.012}, "spin_in_its_sphere_in_HSE06": {"p": 0.006}, "isotropic_a_MHz": {"HSE06": 0.96, "DD-PBE0": 0.98, "r²SCAN": 0.81, "PBEsol": 1.66}, "core's_part_of_a_in_HSE06_MHz": 1.04, "axial_b_MHz": {"HSE06": -1.5, "DD-PBE0": -1.26, "r²SCAN": -1.9, "PBEsol": -2.32}, "principal_values_in_HSE06_MHz": [2.7, 2.21, -2.04], "axis_of_b_in_HSE06": "0.39 0.89 -0.21", "quadrupole_coupling_eQVzz/h_MHz": {"HSE06": -5.14, "DD-PBE0": -5.25, "r²SCAN": -4.87, "PBEsol": -4.82}, "η_in_HSE06": 0.2}], "agreement_between_methods": {"about": "Each is against HSE06. The overlap is 1 − Σ|s − s′|/Σ(|s| + |s′|) over all atoms, and is 1 where their spins are the same. The counts and the mean are over the shells above that have a principal value of 5 MHz or more in HSE06, and the mean is of the changes' sizes, in the principal value whose axis lies nearest to that of HSE06's largest.", "DD-PBE0": {"overlap_of_the_atoms'_spins": 0.98, "shells_with_the_same_sign_of_a": "6 of 6", "same_strongest_shell": true, "mean_change_in_the_largest_principal_value_percent": 6}, "r²SCAN": {"overlap_of_the_atoms'_spins": 0.98, "shells_with_the_same_sign_of_a": "6 of 6", "same_strongest_shell": true, "mean_change_in_the_largest_principal_value_percent": 16}, "PBEsol": {"overlap_of_the_atoms'_spins": 0.94, "shells_with_the_same_sign_of_a": "6 of 6", "same_strongest_shell": true, "mean_change_in_the_largest_principal_value_percent": 12}}, "host_crystal": {"space_group": "P3_221", "primitive_cell_Å": ["4.9192 0.0000 0.0000", "-2.4596 4.2602 0.0000", "0.0000 0.0000 5.4160"], "supercell_matrix": [[-2, 1, 0], [-2, -3, 0], [2, 1, 2]], "nearest_image_Å": 13}, "run_times": ["a rough start in PBEsol or PBEsol+U, an HSE06 relaxation, and the couplings in HSE06 and then in the three other methods, in VASP (144 atoms): 5,316 s on 16 vCPUs (AMD EPYC)."]}